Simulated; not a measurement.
{"formula": "Ti4VRu5", "space_group": "P4/mmm", "property": "relaxed structure and formation energy", "method": {"name": "r²SCAN", "program": "dft", "known_error": "On magnetic metals in our tests, it missed measured formation enthalpies by 0.08 eV per atom and volumes by 2% on average."}, "notes": ["A learned potential took the relaxation's first steps, and DFT finished it. No distortion of lower symmetry was looked for, except any that an order of spins or orbitals brings, so the crystal may be unstable against one.", "The hull is built from a list of measured and predicted phases of these elements, in the same method. Most of those were relaxed by a learned potential and then loosely by DFT, which in a few left the potential's cell as it was.", "In our tests the cohesive energies of 22 transition metals missed by 0.4 eV per atom on average, and a compound carries its elements' errors in proportion.", "The states at the Fermi level are averaged over about 0.1 eV.", "A label such as Ti1 counts that element's sites, in the structure's order.", "The formation energy is relative to ω-Ti (lower in r²SCAN than its usual form), bcc V and hcp Ru.", "Our list of phases has no other structure of this formula, so none was compared."], "caution": "Some of these results are doubtful; see the notes after them.", "values": {"formation_energy_eV_per_atom": -0.724, "energy_above_hull_meV_per_atom": 13, "cohesive_energy_eV_per_atom": 6.21, "band_gap_eV": 0.0, "states_at_fermi_level_per_eV_per_atom": 0.34, "unenhanced_sommerfeld_coefficient_mJ_per_K2_per_mol_of_atoms": 0.81, "density_g_per_cm3": 8.74, "volume_Å3_per_atom": 14.2, "magnetic_order": "antiferromagnetic", "kind_of_order_is_decided_in_this_method": true, "net_moment_μB_per_formula_unit": 0.0, "dimensions_of_bonding": 3, "is_polar": false, "nearest_neighbours_Å": {"V–Ru": 2.62, "Ti–Ru": 2.64}, "neighbours": {"Ti1": "8 Ru (4 at 2.64 and 4 at 2.65 Å), 1 V at 3.01 Å and 5 Ti (4 at 3.05 and 1 at 3.07 Å)", "Ti2": "8 Ru at 2.65 Å and 6 Ti (4 at 3.05, 1 at 3.06 and 1 at 3.07 Å)", "V": "8 Ru at 2.62 Å, 2 Ti at 3.01 Å and 4 V at 3.05 Å", "Ru1": "8 Ti at 2.65 Å and 6 Ru (4 at 3.05 and 2 at 3.07 Å)", "Ru2": "4 V at 2.62 Å, 4 Ti at 2.65 Å and 6 Ru (1 at 2.96, 4 at 3.05 and 1 at 3.06 Å)", "Ru3": "8 Ti (4 at 2.64 and 4 at 2.65 Å) and 6 Ru (4 at 3.05, 1 at 3.06 and 1 at 3.07 Å)"}, "lowest_mixture_of_other_formulas": [{"formula": "TiRu", "space_group": "Pm-3m", "share_of_atoms": 0.8, "formation_energy_eV_per_atom": -0.839, "structure_is_from": "the Materials Project"}, {"formula": "V5Ru3", "space_group": "Cmmm", "share_of_atoms": 0.1, "formation_energy_eV_per_atom": -0.367, "structure_is_from": "Alexandria"}, {"formula": "V3Ru5", "space_group": "Pbam", "share_of_atoms": 0.1, "formation_energy_eV_per_atom": -0.29, "structure_is_by_analogy": true}], "energy_above_that_mixture_meV_per_atom": 13}, "structure": {"cell": {"a": 3.054, "c": 15.225}, "sites": [["Ti", "2g", 0, 0, 0.198], ["Ti", "2g", 0, 0, 0.3994], ["V", "1a", 0, 0, 0], ["Ru", "1d", 0.5, 0.5, 0.5], ["Ru", "2h", 0.5, 0.5, 0.0971], ["Ru", "2h", 0.5, 0.5, 0.2982]], "relaxed_in": "r²SCAN", "before_relaxation": {"source": "a calculated one from the Alexandria database", "space_group": "P4/mmm", "cell": {"a": 3.063, "c": 15.363}, "sites": [["Ti", "2g", 0, 0, 0.1989], ["Ti", "2g", 0, 0, 0.3997], ["V", "1a", 0, 0, 0], ["Ru", "1d", 0.5, 0.5, 0.5], ["Ru", "2h", 0.5, 0.5, 0.0978], ["Ru", "2h", 0.5, 0.5, 0.2984]]}}, "notes_on_the_results": {"notes": ["The relaxed crystal is itself among the listed phases, one from Alexandria.", "DFT often gives a metal weak moments that the real one lacks, so this one's may not be real."]}, "run_times": {"relaxation_and_ground_state": ["The learned potential PET-OMat, first guess at the structure, which DFT may not use (10 atoms): 8 s on 4 vCPUs (AMD EPYC).", "r²SCAN single point, 4 runs (10 atoms): from 11 s (256 k-points, light settings) to 42 s (392 k-points, spin-polarised, light settings) on 4 vCPUs (Intel Xeon), summing to 99 s.", "r²SCAN single point, 9 runs (spin-polarised): from 17 s (20 atoms, 128 k-points, light settings) to 6.2 min (40 atoms, 98 k-points, light settings) on 16 vCPUs (Intel Xeon), summing to 13 min.", "r²SCAN relaxation, 3 runs (spin-polarised): from 52 s (10 atoms, 288 k-points, 5 steps) to 3.1 min (20 atoms, 144 k-points, 6 steps) on 16 vCPUs (Intel Xeon), summing to 5.0 min.", "r²SCAN single point with band energies (20 atoms, 392 k-points, bands at 164 k-points, spin-polarised): 3.5 min on 16 vCPUs (Intel Xeon).", "Together these used 5.9 vCPU-hours."]}}